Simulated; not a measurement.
{"formula": "SrAuSn2", "space_group": "Cmcm", "property": "electron–phonon coupling and superconductivity", "method": {"name": "An attempt at harmonic phonons and their coupling to the electrons by linear response in PBEsol, with spin–orbit coupling", "program": "dft", "known_error": "In our tests on 11 heavy superconductors it gave 0.4 to 3.4 times the measured transition temperatures, and typically 0.8 times."}, "notes": ["The second relaxation has no spin–orbit coupling.", "It's in PBEsol since we don't run r²SCAN's linear response with spin–orbit coupling.", "The remaining notes are on the crystal's structure and ground state.", "r²SCAN puts grey tin, the reference for Sn, about 0.1 eV per atom too far below white tin, the metal (against the real difference in Mehl et al., arXiv:2010.07168). So a metal's formation energy can be about 0.1 eV too high for each Sn atom, as our fit to measured intermetallics also finds, with a wide scatter. That changes its energy above the hull only where elemental Sn is a competing phase."], "values": {"electron_phonon_coupling_lambda": null, "superconducting_temperature_K": null}, "structure": {"cell": {"a": 4.701, "b": 20.272, "c": 4.641}, "sites": [["Sr", "4c", 0, 0.1071, 0.25], ["Au", "4c", 0, 0.3286, 0.25], ["Sn", "4c", 0, 0.4605, 0.25], ["Sn", "4c", 0, 0.7505, 0.25]], "relaxed_in": "r²SCAN", "starting_structure": "a calculated one from the Materials Cloud three-dimensional crystals database, as copied in the data set Massive Atomic Diversity"}, "ground_state": {"method": "r²SCAN", "program": "dft", "energy_above_hull_meV_per_atom": 10, "magnetic_order": "none"}, "notes_on_the_results": {"notes": ["No value is given. In PBEsol it has an imaginary harmonic phonon, of 5.1i meV at q = (0.33, 1, 0) in the reciprocal axes of the cell that is given. The crystal may distort, or be held by its atoms' own motion, or the functional may be wrong. In that phonon, Sn has 95% of the atoms' mean square displacement. That displacement is 97% along a. Of the mean square motion between Sn and its nearest neighbours (Au and Sn), nearly all is across the bonds. For the linear response, the crystal was first relaxed again in PBEsol, where its volume is 2.5% smaller and its cell's proportions change by 2%."]}, "run_times": {"this_property": ["PBEsol single point, 2 runs (8 atoms): 4 s (48 k-points) and 11 s (432 k-points) on 4 vCPUs (AMD EPYC).", "PBEsol relaxation (8 atoms, 160 k-points, 6 steps): 15 s on 4 vCPUs (AMD EPYC).", "PBEsol+SOC DFPT electron–phonon coupling with its ground state, Boltzmann resistivity and Eliashberg equations, stopped early after an imaginary phonon (8 atoms, 243 k-points, 9-point q-mesh): 10 min on 60 vCPUs (Intel Xeon).", "Together these used 10 vCPU-hours."]}}